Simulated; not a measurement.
{"formula": "Na2CrF4", "space_group": "P2_1/c", "property": "magnetic ordering temperature, exchange couplings and magnons", "method": {"name": "r²SCAN+U (U = 1 eV on Cr) fit to collinear orders' energies, with a classical Monte Carlo", "program": "The DFT code and UppASD 6.0.2", "known_error": "On oxides and fluorides with a U it was mostly too low, and came within a quarter of the measured ordering temperature for 7 of 9 in our first test but only 1 of 11 in a second, where it gave 0.1 to 2 times the measured one, and it was far too high for a ferromagnetic iodide."}, "notes": ["These values belong to the calculated collinear order, which may well not be the real one, and another order would have others.", "The couplings are from the energies of collinear orders, with the relaxed crystal held. 13 runs were made, in cells of up to 28 atoms. The k-meshes have 24 to 48 points.", "The Curie–Weiss temperature is much rougher than an ordering temperature, and can have the wrong sign where couplings compete.", "A coupling's neighbours are the number of such pairs that an atom of its first site has, on average.", "The model lacks the coupling between spins two steps apart along a row of neighbours that repeats every 3.36 Å. Where other fits of ours had such a coupling, it made 23 of 149 otherwise stable orders unstable, so a spiral isn't ruled out for the crystal.", "With the same couplings, quantum spins S would have mean-field and Curie–Weiss temperatures (S + 1)/S times as large as these classical ones.", "With a U the couplings and magnons may still be too strong. Classical spins order too low, which can hide that in the temperature.", "The remaining notes are on the crystal's structure and ground state.", "In our tests on five chlorides and bromides, the gap in r²SCAN with a U was up to 1.5 eV too narrow. We have tested no fluoride, whose gap may be several eV too narrow.", "r²SCAN+U can choose the wrong magnetic order, or give one to a crystal that really has none."], "caution": "The crystal's structure or ground state is in some doubt; see the notes after the results.", "structure": {"cell": {"a": 3.357, "b": 9.36, "c": 5.641, "beta": 92.77}, "sites": [["Na", "4e", 0.4874, 0.1822, 0.5783], ["Cr", "2a", 0, 0, 0], ["F", "4e", 0.0072, 0.6958, 0.6321], ["F", "4e", 0.4307, 0.0486, 0.2416]], "relaxed_in": "r²SCAN+U (U = 1 eV on Cr)", "starting_structure": "a measured one from the Crystallography Open Database"}, "values": {"curie_temperature_K": 7.9, "mean_field_temperature_K": 16, "curie_weiss_temperature_K": 16, "model_keeps_the_order": true, "magnon_bandwidth_meV": 3.8, "spin_wave_stiffness_meV_Å2": 3.8, "exchange_stiffness_pJ_per_m": 0.07, "mean_spins_with_what_they_induce_μB": {"Cr": 4.0}, "chief_couplings": [{"pair": "Cr–Cr", "distance_Å": 3.36, "neighbours": 2, "J_meV": 1.68}, {"pair": "Cr–Cr", "distance_Å": 5.46, "neighbours": 4, "J_meV": 0.09}, {"pair": "Cr–Cr", "distance_Å": 5.64, "neighbours": 2, "J_meV": 0.04}, {"pair": "Cr–Cr", "distance_Å": 6.34, "neighbours": 4, "J_meV": 0.06}, {"pair": "Cr–Cr", "distance_Å": 6.42, "neighbours": 2, "J_meV": -0.01}]}, "measured": ["Measured: Curie-Weiss temperature 0 K."], "ground_state": {"method": "r²SCAN+U", "program": "dft", "energy_above_hull_meV_per_atom": 68, "magnetic_order": "ferromagnetic", "kind_of_order_is_decided_in_this_method": false}, "notes_on_the_results": {"notes": ["They are fitted to E = −Σ J e·e over pairs of unit vectors, so a positive J favours parallel spins. There are 5 couplings, out to 6.4 Å, which take in those of longer bonds. The fit misses the energies by 0.00 meV per spin, where those energies span 3.8 meV per spin.", "All of one atom's couplings add up to: Cr +4.04 meV.", "In the model this order is stable against every small turn, so no spiral, canting or other order lies lower.", "The magnons are from linear spin-wave theory without anisotropy. Their stiffness is the geometric mean of three principal values that run from 1.7 to 10 meV Å².", "The remaining notes are on the crystal's structure and ground state.", "The lowest calculated mixture of competing phases rests on the fitted energy of Cr, with which that metal's compounds are usually off by 0.1 eV for each of its atoms, and seldom by over 0.3. Alloys and other metal-rich compounds of Cr are left out in r²SCAN+U, and one of them might lower the mixture.", "The magnetic order is undecided, since the lowest states are too close to rank with confidence."]}, "run_times": {"this_property": ["r²SCAN+U single point, 4 runs (spin-polarised): from 14 s (14 atoms, 48 k-points) to 34 s (28 atoms, 24 k-points) on 4 vCPUs (AMD EPYC), summing to 86 s.", "r²SCAN+U single point, 9 runs (28 atoms, spin-polarised): from 7 s (36 k-points) to 16 s (28 k-points) on 16 vCPUs (AMD EPYC), summing to 1.9 min.", "UppASD, classical Heisenberg Monte Carlo temperature scan with the model's ground state and spin waves (2 spins and 14 couplings per cell, supercells of some thousands of spins): 20 s on 16 vCPUs (AMD EPYC).", "Together these used 41 vCPU-minutes."]}}